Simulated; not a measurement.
{"formula": "La2(HPO3)3", "space_group": "Pnma", "property": "Bader charges", "method": {"name": "r²SCAN, with Bader's analysis of the density", "program": "our DFT code", "known_error": "In our tests on over 100 crystals, our DFT code's and VASP's mean charges of an element differed by 0.01 e in the median, and by about 0.3 e at most, in perchlorates, where our DFT code's match a calculation with all the electrons."}, "notes": ["A Bader charge is not an oxidation state: in a salt it's usually smaller, and in an alloy it also counts how the atoms share the space.", "Our own script averages the atoms' charges, and gives any maximum of the density on a bond between two like atoms of a non-metal or metalloid to those atoms.", "The remaining notes are on the crystal's structure and ground state.", "The gap in r²SCAN is typically 20 to 30% too narrow, by our tests."], "values": {"mean_charges_e": {"La": 2.33, "H": -0.59, "P": 3.66, "O": -1.54}, "mean_basin_volumes_Å3": {"La": 17.9, "H": 9.3, "P": 3.7, "O": 15.4}}, "structure": {"cell": {"a": 8.31, "b": 14.621, "c": 7.071}, "sites": [["La", "8d", 0.1999, 0.0731, 0.1513], ["H", "4c", 0.3787, 0.25, 0.5584], ["H", "8d", 0.1075, 0.1854, 0.732], ["P", "4c", 0.4662, 0.25, 0.3882], ["P", "8d", 0.0495, 0.1023, 0.6639], ["O", "4c", 0.1468, 0.25, 0.0709], ["O", "8d", 0.0667, 0.0316, 0.8266], ["O", "8d", 0.0733, 0.6606, 0.7872], ["O", "8d", 0.1253, 0.6128, 0.3888], ["O", "8d", 0.1622, 0.0716, 0.5042]], "relaxed_in": "r²SCAN", "starting_structure": "a measured one from the Crystallography Open Database"}, "ground_state": {"method": "r²SCAN", "program": "our DFT code", "energy_above_hull_meV_per_atom": 38, "magnetic_order": "none"}, "run_times": {"this_property": ["Our DFT code, r²SCAN single point with Bader charges (68 atoms, 48 k-points): 64 s on 16 vCPUs (AMD EPYC)."]}}